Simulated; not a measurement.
{"formula": "Sr2Pd5Sn3", "space_group": "Ibam", "property": "Mössbauer parameters", "of": {"nucleus": "119Sn"}, "method": {"name": "r²SCAN", "program": "dft", "known_error": "In our tests its isomer shifts missed 27 measured ones by 0.12 mm/s on average, and its splittings were typically a quarter off, and too large for tin(II)."}, "notes": ["The parameters are for atoms at rest. Velocities are for the γ ray of 23.87 keV. The splitting has the sign of eQVzz, for the excited level's tabulated quadrupole moment Q of −132 mb (Stone, IAEA, INDC(NDS)-0833, 2021). A site's number counts its element's sites in the structure's order.", "The isomer shift is against CaSnO₃ or SnO₂, from the density at the nucleus by a straight line that is fitted to the measured shifts of 27 sites. How well it ranks similar crystals hasn't been tested.", "Spin–orbit coupling is left out, which can move the gradients at and beside Sn. In our tests it moved some heavy elements' by next to nothing, and Bi's in Bi₂Se₃ by over half."], "values": {"sites": {"Sn1": {"isomer_shift_mm_per_s": 1.86, "quadrupole_splitting_mm_per_s": -1.2, "Vzz_1e21_V_per_m2": 14.3, "asymmetry": 0.24, "Vzz_axis": "along c"}, "Sn2": {"isomer_shift_mm_per_s": 1.8, "quadrupole_splitting_mm_per_s": 0.5, "Vzz_1e21_V_per_m2": -5.61, "asymmetry": 0.7, "Vzz_axis": "towards a neighbouring Pd"}}, "mean_isomer_shift_mm_per_s": 1.82}, "structure": {"cell": {"a": 11.005, "b": 12.672, "c": 6.411}, "sites": [["Sr", "8j", 0.2322, 0.1305, 0], ["Pd", "4a", 0, 0, 0.25], ["Pd", "8g", 0, 0.2821, 0.25], ["Pd", "8j", 0.1632, 0.3958, 0], ["Sn", "4b", 0.5, 0, 0.25], ["Sn", "8j", 0.1016, 0.8588, 0]], "relaxed_in": "r²SCAN", "starting_structure": "a calculated one from the Alexandria database"}, "ground_state": {"method": "r²SCAN", "program": "dft", "energy_above_hull_meV_per_atom": 28, "magnetic_order": "none"}, "notes_on_the_results": {"notes": ["By Löwdin's projections, Sn1's valence shell holds 1.39 s and 2.70 p electrons, of which the p orbital along the axis of Vzz holds 0.76 electrons, and the two across it 0.97 each on average; Sn2's valence shell holds 1.33 s and 2.82 p electrons, of which the p orbital along the axis of Vzz holds 0.98 electrons, and the two across it 0.92 each on average. These counts move charge from anions to cations, so they compare only between sites with like neighbours, and to about 0.03 electron. In our tests such counts followed large changes of a gradient, but not always those of about 10%. In a few test crystals an s electron was worth about +3.6 mm/s of shift, and a p electron −0.4."]}, "run_times": {"this_property": ["r²SCAN single point with electric field gradients, 2 runs (20 atoms): 39 s (256 k-points) and 51 s (500 k-points) on 16 vCPUs (Intel Xeon).", "r²SCAN single point (20 atoms, 256 k-points): 63 s on 16 vCPUs (Intel Xeon).", "Together these used 41 vCPU-minutes."]}}